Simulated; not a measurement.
{"formula": "Al4Sb3As", "space_group": "P-43m", "property": "a dopant's or impurity's charge states, levels and formation energy", "of": {"defect": "Sn on Sb's site"}, "series": ["Guests on Sb's site in Al4Sb3As (P-43m)", "Sn on Sb's site in different crystals"], "results": {"r²SCAN+rVV10": {"method": {"name": "r²SCAN+rVV10 supercell at one k-point, searched from several starting structures in PBEsol, corrected for its size, and set against HSE06's band edges, with the energies of the states that are stable or nearly so from a larger supercell of 96 atoms at four k-points", "program": "VASP 6.6.1 for the supercells and the alignment of the band edges, and our DFT code for the host's permittivities, gap in HSE06 and competing phases, with our own scripts for the search, the relaxations and the size correction", "known_error": "As it's run here, 23 levels of single acceptors were 0.20 eV from measured ones on average, or 48% of their mean depth, and mostly too deep. It gave no value for 1 more, which may be the harder ones. The tests of the method as it's run here weren't blind: the calculation, and our rules for which values count, were refined after results on those cases had been seen, though nothing was fitted to them. With earlier builds and no larger supercell, a blind test missed our pass mark on 15 acceptors, whose depths were 0.20 eV from measured ones on average (75% of the mean depth), and mostly too large. Formation energies were checked only for 8 interstitial 3d metals in Si, and were 0.43 eV (16%) from measured ones on average, and mostly too low.", "formation_energies": "They are VASP's, all raised by 0.04 eV, which is our DFT code's difference from it on single points at a charge of −1, each with its own elements. That is because VASP's PAW files here are lighter."}, "values": {"host_band_gap_in_HSE06_eV": 1.42, "stable_charges": [0, -1], "further_charges_may_be_stable": true, "transition_levels": [{"charges": "0/-1", "above_valence_band_eV": 0.49, "below_conduction_band_eV": 0.93}], "formation_energy_with_fermi_level_at_valence_band_top_eV": {"0": 1.03, "-1": 1.52}, "formation_energy_with_fermi_level_in_mid_gap_eV": 0.8, "growth_for_these_energies": {"favours_the_defect": "most", "chemical_potentials_from_elements_at_0_K_eV": {"Sn": 0.0, "Sb": -0.48}, "in_equilibrium_with": ["the phases into which the crystal would decompose, in its place", "elemental Al", "elemental Sn", "solid AlSb from the Materials Project"]}, "unpaired_electrons": {"0": 1, "-1": 0}, "capture_of_a_carrier": {"check_of_the_relaxation_energy": {"method": "r²SCAN+rVV10 in VASP, on its own structures, corrected for each cell's size", "in_the_first_supercell_at_one_k_point_eV": 0.15, "in_96_atoms_with_four_k_points_eV": 0.14}, "charge_before": 0, "captures": "electron", "zero_phonon_line_eV": 0.94, "relaxation_energy_eV": 0.15, "mean_phonon_energy_meV": 32, "huang_rhys_factor": 4.7, "classical_barrier_to_nonradiative_capture_eV": 1.01, "emission_peak_if_radiative_eV": 0.78, "emission_width_at_300_K_eV": 0.22}}, "bader_charges": {"method": "Bader's partition of r²SCAN+rVV10's density in our DFT code, on VASP's structures and spins, in units of e. They are usually much smaller than formal charges.", "by_the_cell's_charge": {"+1": {"guest": -1.35, "atom_that_it_replaces": -1.87, "nearest_neighbours": [{"element": "Al", "count": 4, "mean_charge": 1.79, "in_the_perfect_crystal": 1.91}]}, "0": {"guest": -1.63, "atom_that_it_replaces": -1.87, "nearest_neighbours": [{"element": "Al", "count": 4, "mean_charge": 1.81, "in_the_perfect_crystal": 1.91}]}, "−1": {"guest": -1.96, "atom_that_it_replaces": -1.87, "nearest_neighbours": [{"element": "Al", "count": 4, "mean_charge": 1.81, "in_the_perfect_crystal": 1.91}]}}}, "second_code": {"method": "Our DFT code repeated the stable states in r²SCAN+rVV10 as single points on VASP's structures and spins, with its own PAW files and its own energies of the elements. It then searched each for a lower electronic state, with the spin free and the atoms held. The structures, the band edges, any change in a larger supercell and any hydrogen-like estimate are taken from the first calculation, so those aren't checked.", "levels_above_valence_band": {"(0/−1)": {"VASP_eV": 0.49, "dft_eV": 0.49, "difference_as_percent_of_the_gap": 0.4}}, "formation_energy_from_the_elements_in_mid_gap": {"VASP_eV": 1.24, "dft_eV": 1.28, "difference_as_percent": 3.1}, "search_by_charge": {"+1": "It found no state more than 0.05 eV lower.", "0": "It found no state more than 0.05 eV lower.", "−1": "It found no state more than 0.05 eV lower."}}, "g0w0": {"method": "Our DFT code ran G₀W₀ from r²SCAN, without spin–orbit coupling, on the host's own cell, with a k-mesh of 4×4×4, and on the defect's closed shells, with the supercell's 48 sites and one k-point. A closed shell's quasiparticle gives the level with the atoms held, and our own code corrects that for the cell's size, taking its charge as a point. VASP's energy of the relaxation that follows is added where an electron leaves, and subtracted where one arrives. A level that takes several electrons at once is the mean of its steps. These levels weren't converged in the cell's size or checked against measurements, and a d or f level can depend strongly on the functional from which G₀W₀ starts.", "host's_gap_eV": 1.66, "levels": {"(0/−1)": {"r²SCAN+rVV10's_level_as_percent_of_HSE06's_gap": 34, "G₀W₀'s_level_above_its_valence_band_eV": 0.47, "as_percent_of_its_gap": 28, "steps": [{"from_charge": -1, "to_charge": 0, "G₀W₀'s_level_with_the_atoms_held_eV": 0.23, "r²SCAN+rVV10's_relaxation_energy_eV": 0.11, "change_in_a_larger_supercell_eV": 0.13}]}}}}, "HSE06": {"method": {"name": "HSE06 supercell at one k-point, with the atoms relaxed from where r²SCAN+rVV10 left them after a search in PBEsol, and corrected for its size, with r²SCAN+rVV10's changes of energy in a larger supercell of 96 atoms at four k-points", "program": "Our DFT code, after the semilocal runs in VASP 6.6.1, with our own scripts for the search, the relaxations and the size correction", "known_error": "As it's run here, 22 levels of single acceptors were 0.12 eV from measured ones on average, or 29% of their mean depth. It gave no value for 2 more, which may be the harder ones. The tests of the method as it's run here weren't blind: the calculation, and our rules for which values count, were refined after results on those cases had been seen, though nothing was fitted to them."}, "values": {"host_band_gap_eV": 1.42, "stable_charges": [1, 0, -1], "transition_levels": [{"charges": "+1/0", "above_valence_band_eV": 0.01, "below_conduction_band_eV": 1.41}, {"charges": "0/-1", "above_valence_band_eV": 0.36, "below_conduction_band_eV": 1.06}], "capture_of_a_carrier": {"check_of_the_relaxation_energy": {"method": "r²SCAN+rVV10 in VASP, on its own structures, corrected for each cell's size", "in_the_first_supercell_at_one_k_point_eV": 0.15, "in_96_atoms_with_four_k_points_eV": 0.14}, "charge_before": 0, "captures": "electron", "zero_phonon_line_eV": 1.06, "relaxation_energy_eV": 0.18, "mean_phonon_energy_meV": 33, "huang_rhys_factor": 5.5, "classical_barrier_to_nonradiative_capture_eV": 1.1, "emission_peak_if_radiative_eV": 0.88, "emission_width_at_300_K_eV": 0.24}}}, "DD-RSH-CAM": {"method": {"name": "DD-RSH-CAM supercell at one k-point, with the atoms relaxed from where r²SCAN+rVV10 left them after a search in PBEsol, and corrected for its size, with r²SCAN+rVV10's changes of energy in a larger supercell of 96 atoms at four k-points", "program": "Our DFT code, after the semilocal runs in VASP 6.6.1, with our own scripts for the search, the relaxations and the size correction", "known_error": "As it's run here, 20 levels of single acceptors were 0.53 eV from measured ones on average, or 122% of their mean depth, and mostly too deep. We count that as a miss. It gave no value for 4 more, which may be the harder ones. The tests of the method as it's run here weren't blind: the calculation, and our rules for which values count, were refined after results on those cases had been seen, though nothing was fitted to them."}, "values": {"host_band_gap_eV": 1.47, "stable_charges": [1, 0, -1], "transition_levels": [{"charges": "+1/0", "above_valence_band_eV": 0.09, "below_conduction_band_eV": 1.38}, {"charges": "0/-1", "above_valence_band_eV": 0.42, "below_conduction_band_eV": 1.05}], "capture_of_a_carrier": {"check_of_the_relaxation_energy": {"method": "r²SCAN+rVV10 in VASP, on its own structures, corrected for each cell's size", "in_the_first_supercell_at_one_k_point_eV": 0.15, "in_96_atoms_with_four_k_points_eV": 0.14}, "charge_before": 0, "captures": "electron", "zero_phonon_line_eV": 1.05, "relaxation_energy_eV": 0.17, "mean_phonon_energy_meV": 33, "huang_rhys_factor": 5.2, "classical_barrier_to_nonradiative_capture_eV": 1.17, "emission_peak_if_radiative_eV": 0.88, "emission_width_at_300_K_eV": 0.23}}}}, "agreement": "The functionals r²SCAN+rVV10, HSE06 and DD-RSH-CAM agree that this defect can turn negative (an acceptor level), but not on whether it can also turn positive (a donor level): in r²SCAN+rVV10 it is stable at a charge of 0 and −1; in HSE06 and DD-RSH-CAM at +1, 0 and −1. A level counts here however deep it is, and needn't dope the crystal. In r²SCAN+rVV10 a state at a disputed charge isn't counted, so that difference may not be real. Further charges may be stable in r²SCAN+rVV10. Of the levels that can be compared, (0/−1) differs most: r²SCAN+rVV10, HSE06 and DD-RSH-CAM put it 35%, 25% and 29% of the way up their gaps, and differ by 10% of the gap. These results aren't independent: the hybrids start from r²SCAN+rVV10's structures and spins, or from each other's, and try no other charge, and r²SCAN+rVV10 takes HSE06's band edges.", "formation_energy_from_the_elements_in_mid_gap": {"about": "The guest comes from its element at 0 K, and any atom that it replaces returns to its own, so no compound limits their chemical potentials. The Fermi level is in the middle of HSE06's gap, and each method has its own lowest charge there. The elements have r²SCAN's structures and magnetic orders in each method, but for weak moments and moves worth under 0.05 eV, and any change that r²SCAN found in a larger supercell is added in each. Unless it's noted otherwise, the r²SCAN and rev-vdW-DF2 values are VASP's, shifted by our DFT code's difference from it on single points in r²SCAN. The HSE06 value comes from the same code and supercells as its levels, with no dispersion forces. The rev-vdW-DF2 value comes from single points in VASP on r²SCAN's structures and spins, at each charge within 0.5 eV of the lowest in r²SCAN. HSE06's and rev-vdW-DF2's formation energies haven't been checked against measurements.", "r²SCAN+rVV10": {"program": "VASP, shifted towards our DFT code", "charge": -1, "energy_eV": 1.28}, "HSE06": {"program": "our DFT code", "charge": -1, "energy_eV": 1.29, "by_charge_with_fermi_level_at_valence_band_top_eV": {"+1": 1.63, "0": 1.64, "−1": 2.0}}, "rev-vdW-DF2": {"program": "VASP, shifted towards our DFT code", "charge": -1, "energy_eV": 1.07}, "agreement": {"on_the_sign": "they agree", "spread_eV": 0.22, "spread_as_percent_of_the_mean_size": 18}}, "explaining_quantities": {"about": "These are for the first supercell, and the charges that came out stable, except those whose energy is only an estimate. Each functional relaxes from the last one's structure, and stops once it's predicted to gain under 8 meV more (16 in r²SCAN, after its first step), so distances may be a few hundredths of an Å off its own minimum, or still the last one's. One k-point can split bonds that should be equal, by as much as 6% for a soft centre in a narrow gap, and so a splitting of that size doesn't show a real distortion. A guest's move off its site may be false too. Orbitals are Kohn–Sham ones at the supercell's one k-point, which misses the band edges, and count from that functional's own valence-band top with no correction for the cell's charge, so they aren't transition levels. The nearest atoms needn't all be bonded.", "host_band_edges_on_r²SCAN+rVV10's_structure_with_the_mean_potentials_aligned": {"r²SCAN+rVV10": {"valence_band_top_eV": 0.0, "conduction_band_bottom_eV": 1.13}, "HSE06": {"valence_band_top_eV": -0.26, "conduction_band_bottom_eV": 1.17}}, "host_static_permittivity_in_r²SCAN_principal_values": [11.3, 11.3, 11.3], "r²SCAN+rVV10": {"moments_and_shares": "within VASP's atomic spheres", "nearest_atoms_of_the_replaced_atom_Å": {"Al": [2.65, 2.65, 2.65, 2.65]}, "by_charge": {"+1": {"is_settled": false, "no_atom_moved_in_this_functional": true, "nearest_atoms_Å": {"Al": [2.65, 2.66, 2.74, 2.75]}, "guest_off_its_site_Å": 0.09, "largest_move_of_a_host_atom_Å": 0.2, "the_cell's_moment_μB": 0, "highest_filled_orbital": {"eV": -0.44, "percent_on_the_guest": 19}, "lowest_empty_orbital": {"eV": -0.11, "percent_on_the_guest": 34}}, "0": {"no_atom_moved_in_this_functional": true, "nearest_atoms_Å": {"Al": [2.64, 2.64, 2.67, 2.68]}, "guest_off_its_site_Å": 0.03, "largest_move_of_a_host_atom_Å": 0.11, "the_cell's_moment_μB": 1, "moment_on_the_guest_μB": 0.2, "highest_filled_orbital": {"eV": -0.31, "percent_on_the_guest": 27}, "lowest_empty_orbital": {"eV": 0.1, "percent_on_the_guest": 38}}, "-1": {"no_atom_moved_in_this_functional": true, "nearest_atoms_Å": {"Al": [2.61, 2.61, 2.61, 2.61]}, "guest_off_its_site_Å": 0.0, "largest_move_of_a_host_atom_Å": 0.05, "the_cell's_moment_μB": 0, "highest_filled_orbital": {"eV": -0.06, "percent_on_the_guest": 35}, "lowest_empty_orbital": {"eV": 1.7, "percent_on_the_guest": 1}}}}, "HSE06": {"moments_and_shares": "Hirshfeld's and Voronoi's, in our DFT code", "nearest_atoms_of_the_replaced_atom_Å": {"Al": [2.65, 2.65, 2.65, 2.65]}, "by_charge": {"+1": {"nearest_atoms_Å": {"Al": [2.66, 2.67, 2.77, 2.79]}, "guest_off_its_site_Å": 0.11, "largest_move_of_a_host_atom_Å": 0.2, "the_cell's_moment_μB": 0, "highest_filled_orbital": {"eV": -0.45, "percent_on_the_guest": 13}, "lowest_empty_orbital": {"eV": 0.16, "percent_on_the_guest": 25}}, "0": {"nearest_atoms_Å": {"Al": [2.65, 2.65, 2.68, 2.7]}, "guest_off_its_site_Å": 0.04, "largest_move_of_a_host_atom_Å": 0.12, "the_cell's_moment_μB": 1, "moment_on_the_guest_μB": 0.32, "highest_filled_orbital": {"eV": -0.31, "percent_on_the_guest": 19}, "lowest_empty_orbital": {"eV": 0.38, "percent_on_the_guest": 26}}, "-1": {"no_atom_moved_in_this_functional": true, "nearest_atoms_Å": {"Al": [2.61, 2.61, 2.61, 2.61]}, "guest_off_its_site_Å": 0.0, "largest_move_of_a_host_atom_Å": 0.05, "the_cell's_moment_μB": 0, "highest_filled_orbital": {"eV": -0.09, "percent_on_the_guest": 22}, "lowest_empty_orbital": {"eV": 2.03, "percent_on_the_guest": 1}}}}, "DD-RSH-CAM": {"moments_and_shares": "Hirshfeld's and Voronoi's, in our DFT code", "nearest_atoms_of_the_replaced_atom_Å": {"Al": [2.65, 2.65, 2.65, 2.65]}, "by_charge": {"+1": {"nearest_atoms_Å": {"Al": [2.66, 2.67, 2.77, 2.79]}, "guest_off_its_site_Å": 0.11, "largest_move_of_a_host_atom_Å": 0.2, "the_cell's_moment_μB": 0, "highest_filled_orbital": {"eV": -0.45, "percent_on_the_guest": 13}, "lowest_empty_orbital": {"eV": 0.28, "percent_on_the_guest": 24}}, "0": {"nearest_atoms_Å": {"Al": [2.65, 2.66, 2.69, 2.7]}, "guest_off_its_site_Å": 0.04, "largest_move_of_a_host_atom_Å": 0.12, "the_cell's_moment_μB": 1, "moment_on_the_guest_μB": 0.32, "highest_filled_orbital": {"eV": -0.29, "percent_on_the_guest": 19}, "lowest_empty_orbital": {"eV": 0.48, "percent_on_the_guest": 25}}, "-1": {"no_atom_moved_in_this_functional": true, "nearest_atoms_Å": {"Al": [2.61, 2.61, 2.61, 2.61]}, "guest_off_its_site_Å": 0.0, "largest_move_of_a_host_atom_Å": 0.05, "the_cell's_moment_μB": 0, "highest_filled_orbital": {"eV": -0.09, "percent_on_the_guest": 22}, "lowest_empty_orbital": {"eV": 2.08, "percent_on_the_guest": 1}}}}}, "structure": {"host": {"relaxed_in": "r²SCAN+rVV10", "relaxed_by": "our DFT code", "cell": {"a": 6.035}, "sites": [["Al", "4e", 0.2401, 0.2401, 0.2401], ["Sb", "3c", 0, 0.5, 0.5], ["As", "1a", 0, 0, 0]], "starting_structure": "an ordered model of a disordered alloy, made by putting other elements into a structure from the Materials Project or the Crystallography Open Database and relaxing it with the learned potential PET-OMat"}, "defect_in_r²SCAN+rVV10": {"supercell_vectors_Å": [[-6.035, -6.035, 6.035], [-6.035, 6.035, 6.035], [-6.035, 0.0, -12.07]], "the_16_nearest_atoms_from_the_guest_by_charge_Å": {"+1, not settled": [["Al", 1.38, -1.55, -1.66], ["Al", -1.37, -1.55, 1.68], ["Al", -1.31, 1.8, -1.6], ["Al", 1.32, 1.8, 1.62], ["Sb", -2.91, 0.1, -2.95], ["Sb", -2.95, -2.92, 0.01], ["Sb", 2.92, 0.09, 2.96], ["Sb", 2.97, -2.92, 0.0], ["Sb", 2.96, 0.09, -3.02], ["Sb", -2.95, 0.09, 3.03], ["Sb", -2.98, 3.11, -0.01], ["Sb", 2.98, 3.11, 0.01], ["As", 0.0, -3.01, -3.1], ["As", 0.01, -3.01, 3.1], ["As", 0.07, 3.19, -3.09], ["As", -0.06, 3.19, 3.09]], "0": [["Al", 1.38, -1.57, -1.6], ["Al", -1.38, -1.57, 1.62], ["Al", -1.36, 1.66, -1.59], ["Al", 1.36, 1.66, 1.61], ["Sb", -2.97, 0.04, -2.99], ["Sb", -2.98, -2.98, 0.01], ["Sb", 2.97, 0.04, 3.0], ["Sb", 2.99, -2.99, 0.0], ["Sb", 2.99, 0.02, -3.01], ["Sb", -2.99, 0.02, 3.02], ["Sb", 2.99, 3.04, 0.02], ["Sb", -3.0, 3.04, -0.01], ["As", 0.0, -3.04, -3.06], ["As", 0.0, -3.04, 3.07], ["As", 0.03, 3.1, -3.06], ["As", -0.04, 3.1, 3.07]], "-1": [["Al", -1.41, 1.55, -1.56], ["Al", 1.41, -1.55, -1.55], ["Al", -1.41, -1.56, 1.55], ["Al", 1.41, 1.55, 1.55], ["Sb", -3.02, -0.02, 3.01], ["Sb", -3.01, 3.01, -0.02], ["Sb", 3.02, -0.02, -3.01], ["Sb", 3.02, 3.01, 0.01], ["Sb", -3.02, 0.01, -3.02], ["Sb", 3.02, 0.01, 3.02], ["Sb", -3.02, -3.03, 0.01], ["Sb", 3.02, -3.03, -0.02], ["As", 0.01, 3.03, 3.03], ["As", 0.0, 3.03, -3.03], ["As", 0.02, -3.04, -3.03], ["As", -0.01, -3.04, 3.03]]}}}, "notes": {"on all the methods": ["Charges from +3 to −1 were calculated, in a supercell of 48 atoms whose images lie 10.5 Å apart. There, at one mean-value k-point, away from Γ, VASP relaxed 33 defect structures with PBEsol, and then, with r²SCAN+rVV10, the best at each charge that the defect held. A relaxation stops, often at its first step in the second functional, once it is predicted to gain under 4 meV more in the first or 8 meV in the second (16 after its first step), and that gain is counted. One that runs out of steps may have up to 50 meV left. The size correction (after Kumagai and Oba) uses a static permittivity of 11.3. Of the structures in PBEsol, 12 began from random distortions, at charges of +1, 0 and −1. Where PBEsol left other forms near the best there, the lowest few were relaxed in r²SCAN+rVV10 too. That stage found no clearly lower state that is counted.", "Only the nearest neighbours are listed, so longer bonds may be left out.", "Every value leaves out spin–orbit coupling, which in r²SCAN+rVV10 narrows the host's gap by 0.18 eV (16%).", "The host was relaxed with its symmetry kept. On a coarser k-mesh that both codes took, VASP's gap with the supercell's PAW files differs from our DFT code's in HSE06 by +0.018 eV (+1.3%), and in DD-RSH-CAM by +0.088 eV (+6.0%). The conduction-band bottom is set by our DFT code's gap, so depths below it from VASP's cells would change by as much against VASP's own.", "DD-RSH-CAM's share of exact exchange comes from the electronic permittivity in r²SCAN, and wasn't made self-consistent. Fitted to the screening in the random-phase approximation on r²SCAN's bands, its inverse range is 1.16 Å⁻¹.", "The search can still miss a lower structure. In 91 settled defects of a random sample, twelve further random starting structures at each charge that they held lowered the least energy at some Fermi level by over 0.1 eV in 11, in r²SCAN's first supercell. The median of those falls was 0.4 eV (17% of the gap), and the largest 1.9 eV. Counting unstable charges too, 27 of 424 states fell by over 0.1 eV. This record's values include no such further random structures.", "To scale any error here, 0.1 eV is 7% of this crystal's gap in HSE06. The tests and other runs of ours that the methods' notes cite mostly used earlier builds of the programs."], "on r²SCAN+rVV10": ["Aligned by the mean electrostatic potential, HSE06's valence-band top lies 0.26 eV below r²SCAN+rVV10's, and its conduction-band bottom 0.04 eV above r²SCAN+rVV10's, whose gap is 1.13 eV with the supercell's settings. Unless it is said below, a deep level stays put while those edges move, so its depth changes by that edge's shift.", "With r²SCAN+rVV10, VASP also relaxed the states that are stable or nearly so in a larger supercell, of 96 atoms whose images lie 14.8 Å apart, and corrected them likewise. That changed their energies by −0.33 eV at +1, −0.11 eV at 0 and +0.01 eV at −1. In that cell they and the perfect crystal were last relaxed with four k-points in place of one, which by itself changed their energies by up to 0.11 eV. One more state was run in that cell, but at a charge of 0 in a form that isn't r²SCAN+rVV10's stable one, a carrier that was held in the first cell didn't stay localised there by our test, which can be too strict, so its energy is less sure. The results include those changes, while the structures and the relaxation that follows a capture are the first cell's. Any other charge takes the change of the nearest one that was repeated. Counting from the valence-band top, the first cell alone gave (0/−1) at 0.36 eV. Not all of that is settled. A still larger cell might move (+1/0) and (0/−1) by up to as much again, either way.", "At a charge of −1, it has 4 Al at 2.61 Å, where Sb had 4 Al at 2.65 Å. At a charge of 0, with one unpaired electron and 41% of the atoms' spin on one Sn, it has 4 Al at 2.64 to 2.68 Å, where Sb had 4 Al at 2.65 Å. At a charge of +1, it has 4 Al at 2.65 to 2.75 Å, where Sb had 4 Al at 2.65 Å.", "These energies put the crystal 26 meV per atom above its competing phases of other formulas, which is within the functional's error, so it is taken as level with them, which narrows the chemical potentials' range or fixes them.", "At a charge of 0 the defect can capture an electron from the conduction-band bottom, which frees 0.94 eV. The atoms then move, by 2.1 amu^½ Å in mass-weighted distance, and give 0.15 eV to phonons, so the emission peaks at 0.78 eV. By the forces that set off that motion, the phonons' mean energy is 32 meV, and so the Huang–Rhys factor is 4.7. That makes the band 0.17 eV wide at half its height in the cold, and 0.22 eV at 300 K. The two states' parabolas cross 1.0 eV up, which is the classical barrier to capture without light. Any error in HSE06's gap passes into these energies. Stiff modes rule the phonons' mean energy, so the Huang–Rhys factor is a lower bound. In our tests of an earlier version of this method in GaN, emission peaks were 0.15 to 0.9 eV too low, or 4 to 26% of its gap.", "The spin isn't settled, since in the first supercell, with two unpaired electrons the charge of +1 lies only about 0.09 eV higher than with none.", "The energy at a charge of +1 turns on whether one of its orbitals shifts with a band edge from r²SCAN to HSE06, so neither that nor its levels are settled. Whether a charge more positive than 0 is stable isn't known, since that turns on an energy that this method can't give.", "These numbers aren't settled, and are only for information. With the Fermi level at the valence-band top, the formation energy came out at 2.54 eV at a charge of +3, 1.70 eV at +2 and 0.89 eV at +1. Counted from the valence-band top, the runs put the level (+1/0) at 0.13 eV.", "The chemical potentials rest on energies at 0 K in r²SCAN+rVV10, by our DFT code, of the elements, the host and any competing phases, each relaxed within its symmetry and searched for lower magnetic states in small cells. Those phases were picked from lists of known and predicted crystals by earlier calculations and learned potentials' estimates, so one may have been missed. Unmeasured cells that seem to be only the host with a little of the guest weren't counted."], "on HSE06": ["Our DFT code then relaxed the perfect cell and seven of the defect's structures in HSE06, on the same lattice but without dispersion forces. The perfect cell's atoms moved by up to 0.01 Å, which gained 0.00 eV, and the defect's structures were given the same moves beforehand. The valence-band top and the gap of 1.42 eV are HSE06's by our DFT code for the crystal's own cell, whose atoms were relaxed likewise, but on a k-mesh and with its symmetry kept. That hardly changed the gap.", "At each structure's end our DFT code searched for a lower electronic state, with the net spin free. The atoms were held in that search, so it can miss a state that is lower only once they have moved. For the states that count it found none more than 0.03 eV lower.", "With r²SCAN+rVV10, VASP also relaxed the states that are stable or nearly so in a larger supercell, of 96 atoms whose images lie 14.8 Å apart, and corrected them likewise. That changed their energies by −0.33 eV at +1, −0.11 eV at 0 and +0.01 eV at −1. In that cell they and the perfect crystal were last relaxed with four k-points in place of one, which by itself changed their energies by up to 0.11 eV. One more state was run in that cell, but at a charge of 0 in a form that isn't r²SCAN+rVV10's stable one, a carrier that was held in the first cell didn't stay localised there by our test, which can be too strict, so its energy is less sure. HSE06 wasn't run in that cell, and its energies at those charges are given the same changes. A still larger cell might move a level by up to as much again, either way. Any other charge takes the change of the nearest one that was repeated.", "As the Fermi level rises through the gap, the defect's charge goes from +1 to 0, then −1. (+1/0) lies 0.01 eV above the valence-band top and 1.41 eV below the conduction-band bottom. (0/−1) lies 0.36 eV above the valence-band top and 1.06 eV below the conduction-band bottom.", "Counting from the valence-band top, the study from r²SCAN+rVV10's energies, in the same gap, has (+1/0) at 0.13 eV; (0/−1) at 0.49 eV. Not all of that study's levels are settled.", "At a charge of −1, it has 4 Al at 2.61 Å, where Sb had 4 Al at 2.65 Å. At a charge of 0, with one unpaired electron and 32% of the atoms' spin on one Sn, it has 4 Al at 2.65 to 2.70 Å, where Sb had 4 Al at 2.65 Å. At a charge of +1, it has 4 Al at 2.66 to 2.79 Å, where Sb had 4 Al at 2.65 Å.", "The defect's own relaxation in HSE06 gained 0.05 eV at +3, 0.04 eV at +2, 0.01 eV at +1, 0.00 eV at 0 and 0.00 eV at −1.", "At a charge of 0 the defect can capture an electron from the conduction-band bottom, which frees 1.06 eV. The atoms then move, by 2.2 amu^½ Å in mass-weighted distance, and give 0.18 eV to phonons, so the emission peaks at 0.88 eV. Of that relaxation, 0.02 eV is the correction for the cell's size, mostly for the ions' polarisation beyond it. The motion and its forces are only those within the cell. By the forces that set off that motion, the phonons' mean energy is 33 meV, and so the Huang–Rhys factor is 5.5. That makes the band 0.18 eV wide at half its height in the cold, and 0.24 eV at 300 K. The two states' parabolas cross 1.1 eV up, which is the classical barrier to capture without light. Any error in HSE06's gap passes into these energies. Stiff modes rule the phonons' mean energy, so the Huang–Rhys factor is a lower bound. This hybrid's light, as it's calculated here, wasn't checked against measurement. In r²SCAN+rVV10 a carrier at a charge of 0 didn't stay localised in the larger supercell. The hybrid wasn't run there, so the first cell's small size may be what holds its own, and this capture's numbers are less sure.", "The level (+1/0) lies so near the valence-band top that the charge +1 may not be stable."], "on DD-RSH-CAM": ["Our DFT code then relaxed the perfect cell and seven of the defect's structures in DD-RSH-CAM, on the same lattice but without dispersion forces. The perfect cell's atoms hardly moved. The valence-band top and the gap of 1.47 eV are DD-RSH-CAM's by our DFT code for the crystal's own cell, whose atoms were relaxed likewise, but on a k-mesh and with its symmetry kept. That hardly changed the gap. DD-RSH-CAM's share of exact exchange falls from 100% at short range to 10% at long range, which is the inverse of the crystal's electronic permittivity, and is half way between at 0.4 Å.", "At each structure's end our DFT code searched for a lower electronic state, with the net spin free. The atoms were held in that search, so it can miss a state that is lower only once they have moved. For the states that count it found none more than 0.03 eV lower.", "With r²SCAN+rVV10, VASP also relaxed the states that are stable or nearly so in a larger supercell, of 96 atoms whose images lie 14.8 Å apart, and corrected them likewise. That changed their energies by −0.33 eV at +1, −0.11 eV at 0 and +0.01 eV at −1. In that cell they and the perfect crystal were last relaxed with four k-points in place of one, which by itself changed their energies by up to 0.11 eV. One more state was run in that cell, but at a charge of 0 in a form that isn't r²SCAN+rVV10's stable one, a carrier that was held in the first cell didn't stay localised there by our test, which can be too strict, so its energy is less sure. DD-RSH-CAM wasn't run in that cell, and its energies at those charges are given the same changes. A still larger cell might move a level by up to as much again, either way. Any other charge takes the change of the nearest one that was repeated.", "As the Fermi level rises through the gap, the defect's charge goes from +1 to 0, then −1. (+1/0) lies 0.09 eV above the valence-band top and 1.38 eV below the conduction-band bottom. (0/−1) lies 0.42 eV above the valence-band top and 1.05 eV below the conduction-band bottom.", "Counting from the valence-band top, the study from r²SCAN+rVV10's energies, in HSE06's gap of 1.4 eV, has (+1/0) at 0.13 eV; (0/−1) at 0.49 eV. That puts (+1/0) 1.29 eV and (0/−1) 0.94 eV below HSE06's conduction-band bottom. Not all of that study's levels are settled.", "At a charge of −1, it has 4 Al at 2.61 Å, where Sb had 4 Al at 2.65 Å. At a charge of 0, with one unpaired electron and 32% of the atoms' spin on one Sn, it has 4 Al at 2.65 to 2.70 Å, where Sb had 4 Al at 2.65 Å. At a charge of +1, it has 4 Al at 2.66 to 2.79 Å, where Sb had 4 Al at 2.65 Å.", "The defect's own relaxation in DD-RSH-CAM gained 0.03 eV at +3, 0.03 eV at +2, 0.01 eV at +1, 0.00 eV at 0 and 0.00 eV at −1.", "At a charge of 0 the defect can capture an electron from the conduction-band bottom, which frees 1.05 eV. The atoms then move, by 2.2 amu^½ Å in mass-weighted distance, and give 0.17 eV to phonons, so the emission peaks at 0.88 eV. Of that relaxation, 0.02 eV is the correction for the cell's size, mostly for the ions' polarisation beyond it. The motion and its forces are only those within the cell. By the forces that set off that motion, the phonons' mean energy is 33 meV, and so the Huang–Rhys factor is 5.2. That makes the band 0.17 eV wide at half its height in the cold, and 0.23 eV at 300 K. The two states' parabolas cross 1.2 eV up, which is the classical barrier to capture without light. Any error in DD-RSH-CAM's gap passes into these energies. Stiff modes rule the phonons' mean energy, so the Huang–Rhys factor is a lower bound. This hybrid's light, as it's calculated here, wasn't checked against measurement. In r²SCAN+rVV10 a carrier at a charge of 0 didn't stay localised in the larger supercell. The hybrid wasn't run there, so the first cell's small size may be what holds its own, and this capture's numbers are less sure.", "The level (+1/0) lies so near the valence-band top that the charge +1 may not be stable."]}, "run_times": ["HSE06 single point, with a search for lower states, in our DFT code, 2 runs (48 atoms): 57 to 87 s each on 8 vCPUs (AMD EPYC, Intel Xeon).", "HSE06 relaxation, with a search for lower states, in our DFT code (48 atoms): 15 s on one H200.", "HSE06 band edges of the host in our DFT code (8 atoms): 7 s on 16 vCPUs (AMD EPYC).", "HSE06 relaxation of the host's own cell in our DFT code (8 atoms): 12 s on 8 vCPUs (Intel Xeon).", "HSE06 band edges of the host in our DFT code (8 atoms): 7 s on 8 vCPUs (AMD EPYC).", "HSE06 relaxation, with a search for lower states, in our DFT code, 7 runs (48 atoms): 208 to 1,831 s each on 8 vCPUs (AMD EPYC, Intel Xeon).", "DD-RSH-CAM single point, with a search for lower states, in our DFT code, 2 runs (48 atoms): 124 to 152 s each on 8 vCPUs (AMD EPYC, Intel Xeon).", "DD-RSH-CAM relaxation, with a search for lower states, in our DFT code, 8 runs (48 atoms): 78 to 1,872 s each on 8 vCPUs (AMD EPYC, Intel Xeon).", "DD-RSH-CAM band edges of the host in our DFT code (8 atoms): 8 s on 16 vCPUs (AMD EPYC).", "DD-RSH-CAM relaxation of the host's own cell in our DFT code (8 atoms): 22 s on 8 vCPUs (Intel Xeon).", "DD-RSH-CAM band edges of the host in our DFT code (8 atoms): 44 s on 8 vCPUs (Intel Xeon).", "HSE06 single point of a reference in our DFT code, 2 runs (2 atoms): 12 to 18 s each on 8 vCPUs (AMD EPYC).", "r²SCAN+rVV10 single point, with a search for lower states, in our DFT code, 4 runs (48 atoms): 57 to 131 s each on 8 vCPUs (AMD EPYC, Intel Xeon).", "r²SCAN+rVV10 single point of a reference in our DFT code, 2 runs (2 atoms): 8 to 18 s each on 8 vCPUs (AMD EPYC, Intel Xeon).", "G₀W₀ of the host in our DFT code (8 atoms): 25 s on 16 vCPUs (Intel Xeon).", "G₀W₀ of a doped supercell in our DFT code (48 atoms): 198 s on 16 vCPUs (Intel Xeon)."]}